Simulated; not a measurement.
{"formula": "Pd2Au5Zn5", "space_group": "C2/m", "property": "plasma frequency and Fermi velocity", "method": {"name": "r²SCAN", "program": "The DFT code and BoltzTraP2 26.3.1", "known_error": "In our tests on 28 metals, its plasma frequencies missed the measured ones by 13% in the median and were mostly too high, most of all in the magnets Fe and FeSn, at 1.7 and 2.6 times the measured."}, "notes": ["BoltzTraP2 interpolated the bands from 2254 irreducible k-points. The sums over the Fermi surface are at 300 K, without spin–orbit coupling. The plasma frequency is Drude's, unscreened. All electrons are taken to have one mean free path λ, which isn't calculated. Correlations that make electrons heavier are left out."], "values": {"plasma_frequency_eV": 6.28, "rms_fermi_velocity_1e5_m_per_s": 8.93, "resistivity_times_mean_free_path_1e-16_ohm_m2": 12.0, "lowest_plasma_frequency_eV": 5.97, "highest_plasma_frequency_eV": 6.62, "resistivity_times_mean_free_path_along_best_axis_1e-16_ohm_m2": 11.4, "resistivity_times_mean_free_path_along_worst_axis_1e-16_ohm_m2": 12.4}, "structure": {"cell": {"a": 12.52, "b": 3.884, "c": 8.945, "beta": 120.27}, "sites": [["Pd", "4i", 0.3326, 0, 0.9869], ["Au", "2a", 0, 0, 0], ["Au", "4i", 0.0694, 0, 0.7417], ["Au", "4i", 0.1826, 0, 0.5356], ["Zn", "2d", 0, 0.5, 0.5], ["Zn", "4i", 0.2573, 0, 0.2258], ["Zn", "4i", 0.421, 0, 0.7564]], "relaxed_in": "r²SCAN", "starting_structure": "a calculated one from the Alexandria database"}, "ground_state": {"method": "r²SCAN", "program": "dft", "energy_above_hull_meV_per_atom": 43, "magnetic_order": "none"}, "notes_on_the_results": {"notes": ["The plasma frequency is 6.62 eV at 15° from the normal to the ab plane, 6.22 along b and 5.97 at 15° from a, with a root mean square of 6.28. On their own k-mesh, these sums have 0.30 states per eV and atom at the Fermi level.", "The resistivity times λ is 11.4 × 10⁻¹⁶ Ω m² at 14° from the normal to the ab plane, 12.3 along b and 12.4 at 14° from a, with a harmonic mean of 12.0."]}, "run_times": {"this_property": ["r²SCAN single point with band energies, 9 runs (12 atoms, 240 k-points): from 14 s (bands at 124 k-points) to 41 s (bands at 752 k-points) on 16 vCPUs (AMD EPYC), summing to 4.1 min.", "BoltzTraP2, band interpolation and Boltzmann transport, 4 runs (12 atoms, 7 bands): from 12 s (124 irreducible k-points) to 29 s (2,254 irreducible k-points) on 4 vCPUs (AMD EPYC), summing to 69 s.", "Together these used 70 vCPU-minutes."]}}